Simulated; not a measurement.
{"formula": "LaRhIrO6", "space_group": "P-31c", "property": "refractive index and optical absorption", "method": {"name": "r²SCAN by independent particles, moved to HSE06's gap, without excitons, local fields, phonons or spin–orbit coupling", "program": "dft", "known_error": "We have no test on magnets, and in our tests on 54 other crystals with direct gaps over 1.2 eV, it missed the refractive index measured below the gap by 3% on average."}, "notes": ["Spin–orbit coupling, which is left out, may change the gap and this spectrum.", "The onsets share the error of HSE06's gap. In our one test on a magnet of a 4d or 5d metal HSE06's gap was about 2 eV wider than the measured one, and in 44 magnetic insulators of 3d metals it missed by 0.7 eV on average.", "Coordinates of k are in the reciprocal axes of the conventional cell.", "The remaining notes are on the crystal's structure and ground state.", "The magnetic orders were compared without spin–orbit coupling, which is strong on Rh and Ir, and can change which is lowest.", "r²SCAN can choose the wrong magnetic order, or give one to a crystal that really has none."], "caution": "Some of these results are doubtful; see the notes after them.", "structure": {"cell": {"a": 5.223, "c": 10.284}, "sites": [["La", "2b", 0, 0, 0], ["Rh", "2c", "1/3", "2/3", 0.25], ["Ir", "2d", "2/3", "1/3", 0.25], ["O", "12i", 0.007, 0.3706, 0.6461]], "relaxed_in": "r²SCAN", "starting_structure": "a calculated one from the Alexandria database"}, "values": {"refractive_index_at_long_wavelengths": 3.29, "electronic_permittivity": 11.0, "refractive_index_at_589_nm": 1.17, "refractive_index_at_589_nm_by_polarisation": {"across c": 0.76, "along c": 2.0}, "birefringence_at_long_wavelengths": 0.767, "birefringence_at_589_nm": 1.24, "abbe_number": null, "onset_of_direct_absorption_at_1_per_μm_eV": 1.21, "onset_above_band_gap_eV": 0.19, "onset_of_direct_absorption_at_10_per_μm_eV": 1.28, "direct_absorption_at_589_nm_per_μm": 18, "efficiency_of_an_ideal_solar_cell_0.5_μm_thick_by_direct_absorption_percent": 25.5}, "ground_state": {"method": "r²SCAN", "program": "dft", "energy_above_hull_meV_per_atom": 47, "magnetic_order": "antiferromagnetic"}, "notes_on_the_results": {"notes": ["Every transition is moved up by 0.67 eV, which makes the least direct gap 1.20 eV, as in HSE06. The band gap in HSE06 is 1.02 eV, and without phonons nothing is absorbed between the two.", "The transition across r²SCAN's least direct gap, at a point near k = (0.34, 0.32, 0.05), is forbidden or nearly so: its Kane energy 2|p|²/m is under 0.01 eV. No transition at that point up to 3.0 eV higher has a mean Kane energy of 1 eV. But absorption is strong just above that gap, so the transition across the least direct gap doesn't describe the edge.", "The polarisations' onsets lie close together: their spread, from where one reaches 1 per μm to where all do, is 0.02 eV.", "Up to 8 eV, the mean ε₂, smoothed, has peaks of 29 at 1.5 eV, 5.3 at 3.7 eV, 7.0 at 6.1 eV and 7.2 at 7.1 eV.", "Light of 589 nm lies above the direct gap, so the index there is the real part of a complex one, which we haven't tested and which can change fast with the wavelength. The mean index rises by 1.0590 from 656 to 486 nm, for an Abbe number of 0.2, which doesn't count, since the crystal absorbs at or near those wavelengths.", "The mean indices, the absorption, its onsets and the efficiency are from n and k averaged over the three principal polarisations, whose permittivities are the eigenvalues of the complex tensor. The electronic permittivity is the mean of those eigenvalues in the static limit, and so needn't be the mean index squared. At 589 nm the three polarisations have indices of 0.76, 0.76 and 2.00, and coefficients 4πk/λ of 26, 26 and 3.1 per μm. Where the polarisations differ much, a real film or powder can be far from their mean, depending on its grains' size and orientation. Strong transitions at lower photon energies push at least one polarisation's ε₁ near or below zero there. Local fields and those transitions' lifetimes would move and weaken that resonance, so the values at this wavelength are only rough.", "Sunlight (AM1.5G) offers 46.9 mA/cm² above the band gap of 1.02 eV, of which a film 500 nm thick on a mirror, with no reflection at its front, absorbs 38.0 by direct transitions. With only the radiative loss of a perfect absorber with that gap, a film's efficiency would be 25.5%. That is as uncertain as the absorption near the edge.", "The shift exceeds the gap that it corrects, so the strength of the absorption near the edge is uncertain. Where that absorption is strong, the index is uncertain too, even at long wavelengths. In a magnet one shift for all transitions is crude, and those within an ion's own shell, which colour many such crystals, are missing. If p, d or f levels of Ir form a band edge, spin–orbit coupling mixes them, which can brighten a weak or forbidden transition, though not one that parity forbids. r²SCAN misplaces the f levels of La, so the transitions from or to them are unreliable.", "HSE06 can hold up moments and open a false gap in a compound of a 4d or 5d metal that is really a metal, as many ruthenates and molybdates are.", "The remaining notes are on the crystal's structure and ground state.", "Without a U, the gap in r²SCAN of a compound with moments on an open d shell can be several times too narrow."]}, "run_times": {"this_property": ["HSE06 single point with band energies (18 atoms, 32 k-points, bands at 4 k-points, spin-polarised): 75 s on 16 vCPUs (AMD EPYC).", "r²SCAN single point with independent-particle optics, 2 runs (18 atoms, 196 k-points, spin-polarised): 37 s (1 k-point for the optics, 68 empty bands) and 11 min (97 empty bands) on 16 vCPUs (AMD EPYC).", "Together these used 3.5 vCPU-hours."]}}